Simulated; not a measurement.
{"material": "amorphous SiO₂/largely crystalline HfO₂ with an oxide layer of Ge, at 10.9×10¹⁴ cations/cm²", "family": "thinner and thicker dipole layers between amorphous silica and largely crystalline hafnia", "design": {"dopant": "Ge", "codopant": null, "share": 50, "cations": 12}, "added_cations_1e14_per_cm2": {"Ge": 10.88}, "method": "Learned potentials made this structure. NEP89 quenched the two films, and PET-MAD relaxed them, and then, with every mass set to 25 u, melted the middle of the stack at 5000 K, held it at 3200 K for 4.5 ps, cooled it to 1400 K in 9 ps and then to 100 K, and relaxed it. r²SCAN at 500 eV (PAW, Γ point, dipole correction) then relaxed it for up to 12 steps, towards 0.12 eV/Å. Atoms tagged 0 stayed where the potentials put them, and those tagged 2 moved as one body. The undoped stacks' and crystalline oxides' values were calculated beforehand in the DFT code, with the same PAW files. A threshold shift is the vacuum step of a blank, which is the same stack with a layer of HfO₂, less this stack's. The blank's layer has as many cations as this one. What HSE06 adds to the blank is taken from a blank with eight. No cell was tested for whether bonds still join the silica to the hafnia.", "check_against_measurements": "At this dose the method failed its check. With La, Al and Y, mean shifts from the blank were 0.37 V off, where predicting no shift gives 0.29, though the three came out in the measured order. From the stack with no layer, which wasn't the check's zero, they were 0.20 V off. The measured values were interpolated or scaled from other doses, and the other elements and quantities are unchecked at this one. No measured shift was compared for Ge.", "limits": "There is no silicon channel, gate metal or fixed charge, and the layer was put at the interface by hand. The potentials have no explicit long-range electrostatics. PET-MAD's energies favour large dipoles more than r²SCAN's do, so it probably exaggerates differences between layers. The slab's free faces can set its gap. The melt's height is fixed by an assumed volume for each oxide, which the added thickness mostly repeats.", "note": "This is one small glass. Its step scatters from glass to glass by 0.6 to 1.2 V, depending on the layer, so only the mean of many is a prediction. A state's shares are as the DFT code divides it among the atoms, and another division would give other shares.", "zero_of_the_shifts": "The blank only adds HfO₂ to HfO₂, which should shift nothing, yet its vacuum step lies 0.41 ± 0.05 V from that of the stack with no layer, for an unknown cause. So the zero of these shifts is unsure by about that much, and those from the blank were mostly more negative than the measured ones. This layer's mean shift is negative from the blank and positive from the stack with no layer, so the calculation doesn't show which way it moves a threshold.", "threshold_shift_of_all_cells_V": {"mean": -0.323, "standard_error": 0.074, "cells": 127, "mean_from_the_stack_with_no_layer": 0.088}, "r2SCAN": {"vacuum_step_hafnia_less_silica_eV": -1.048, "slab_gap_eV": 3.665, "highest_filled_state_shares": {"Si": 0.0, "O": 0.95, "Hf": 0.03, "Ge": 0.02}, "lowest_empty_state_shares": {"Si": 0.05, "O": 0.59, "Hf": 0.04, "Ge": 0.32}, "threshold_shift_V": -0.705, "largest_force_left_eV_per_angstrom": 0.335, "dopants": {"Ge": {"effective_coordination_number": 4.19, "oxygen_bond_angstrom": 1.776, "share_of_its_oxygens_on_Si": 0.22, "share_of_its_oxygens_on_Hf": 0.66}}, "Si_O_Si_bridges": 43, "oxygens_on_one_Si": 10, "O_O_bonds": 0}, "structure_from_the_learned_potentials": {"cell_angstrom": [10.5, 10.5, 30.0], "elements": "Si O O O O O O O O O Si O Si O O Si Si Si O O O O Si O O O O O Si O O Si O O O Si Si O O O O O O O O Si O Si O O Si Si Si O Si Si Si Si O O Si O O Si O O O Si O O Si O O O Hf Hf Hf O O Hf Hf O O O O Hf O O O Hf O O Hf O O O Hf O O Hf Hf Hf O Hf O O O O Hf O Hf O O O Hf Hf O O O O Hf O Hf O Hf O O O O Hf O O O O O O O Hf O O O O Hf Hf O O O Ge O O Ge Ge Ge Ge O O Ge Ge O O Ge O Ge Ge O O Ge O O O O O O O O O O O Ge O", "tags": "101111111000101100001001001001001111110001001000101111111000110011000111211211111111222211121212121221211221222221112122212122121222112111211222111111111111111111111111111111111111", "positions_angstrom": [[6.695, 3.916, 11.585], [1.604, 3.578, 8.466], [9.169, 1.536, 9.448], [9.381, 9.68, 16.582], [5.247, 6.91, 13.071], [8.055, 9.745, 9.737], [9.983, 1.526, 12.048], [7.256, 5.396, 11.342], [4.541, 10.033, 11.008], [5.848, 6.997, 8.828], [1.526, 3.075, 6.933], [8.261, 9.441, 5.201], [9.344, 2.35, 10.83], [1.726, 1.472, 6.867], [9.571, 9.508, 11.876], [10.479, 0.116, 12.645], [8.939, 3.014, 5.848], [4.393, 4.19, 6.875], [9.164, 0.213, 7.324], [5.529, 4.785, 5.816], [3.836, 1.674, 9.825], [5.599, 0.946, 6.03], [9.341, 0.075, 5.707], [9.648, 6.553, 11.634], [7.541, 5.536, 7.386], [2.897, 3.779, 6.269], [4.097, 9.859, 13.626], [0.413, 10.182, 5.445], [8.28, 0.438, 8.645], [2.712, 8.017, 11.935], [4.138, 5.215, 8.107], [7.196, 8.347, 5.834], [0.839, 5.673, 9.79], [7.85, 6.461, 13.714], [0.514, 8.095, 9.716], [3.948, 2.876, 10.949], [1.867, 8.618, 9.009], [5.381, 3.598, 10.665], [1.435, 9.415, 7.685], [3.192, 10.084, 5.797], [8.231, 4.339, 5.144], [10.417, 3.504, 10.561], [5.116, 2.912, 7.57], [6.744, 0.899, 8.36], [8.733, 6.742, 9.264], [7.1, 5.345, 5.826], [7.702, 2.66, 6.871], [7.386, 6.855, 8.33], [2.469, 9.908, 9.841], [7.171, 6.848, 5.146], [1.256, 4.116, 9.932], [4.306, 6.489, 9.089], [9.916, 0.436, 15.743], [7.887, 2.893, 11.236], [3.959, 0.086, 9.544], [8.073, 6.567, 12.135], [8.032, 9.437, 11.337], [1.708, 10.411, 6.429], [7.702, 8.119, 7.363], [9.097, 1.572, 5.056], [5.105, 2.739, 13.759], [8.446, 4.347, 16.004], [4.488, 10.1, 8.026], [6.295, 1.896, 7.168], [3.109, 7.578, 8.759], [4.04, 2.399, 12.53], [5.653, 8.899, 5.851], [4.717, 10.113, 6.417], [10.487, 3.394, 6.358], [2.595, 3.767, 10.799], [10.15, 6.749, 10.096], [4.139, 6.064, 10.63], [4.805, 5.973, 24.944], [1.332, 6.002, 21.293], [2.582, 4.27, 20.873], [6.244, 9.476, 23.417], [10.435, 2.302, 19.466], [0.012, 6.104, 14.898], [4.282, 7.732, 19.223], [5.641, 2.421, 19.406], [2.828, 7.733, 20.775], [3.482, 10.351, 16.555], [8.839, 1.648, 15.856], [6.524, 6.059, 21.389], [2.363, 5.975, 24.893], [0.993, 2.475, 23.412], [10.056, 9.474, 24.944], [5.129, 0.726, 23.126], [3.908, 5.838, 20.876], [6.227, 7.085, 14.799], [6.533, 9.358, 21.248], [10.378, 7.725, 23.129], [5.556, 9.431, 19.376], [5.13, 7.724, 23.13], [6.579, 9.092, 14.663], [10.379, 4.226, 23.128], [8.055, 0.59, 20.89], [2.363, 2.475, 24.885], [4.26, 7.661, 15.527], [8.909, 4.223, 24.521], [6.246, 2.474, 23.422], [8.14, 4.175, 20.887], [10.056, 5.974, 24.944], [5.449, 5.995, 19.565], [1.212, 7.932, 19.519], [5.129, 4.223, 23.13], [2.405, 0.722, 22.93], [1.929, 4.885, 19.059], [0.994, 5.976, 23.418], [2.363, 9.478, 24.89], [3.657, 4.222, 24.518], [7.614, 2.477, 24.9], [7.657, 4.22, 22.937], [1.718, 0.792, 18.94], [0.035, 6.142, 19.49], [1.934, 6.433, 14.919], [7.657, 0.73, 22.937], [1.381, 2.463, 21.105], [7.656, 7.724, 22.936], [4.804, 9.474, 24.941], [3.657, 0.723, 24.516], [3.896, 2.738, 20.534], [6.243, 5.973, 23.42], [6.845, 7.536, 19.49], [3.658, 7.723, 24.519], [7.614, 9.478, 24.89], [6.816, 0.722, 19.381], [2.407, 4.226, 22.931], [1.194, 9.685, 21.228], [8.908, 7.724, 24.52], [10.057, 2.473, 24.941], [10.378, 0.724, 23.126], [10.219, 5.821, 17.603], [6.539, 2.449, 21.258], [4.804, 2.472, 24.944], [3.775, 9.491, 21.0], [2.413, 5.119, 16.301], [2.862, 0.776, 20.662], [7.614, 5.976, 24.892], [9.066, 2.315, 21.133], [1.838, 8.46, 14.967], [2.406, 7.724, 22.935], [0.994, 9.475, 23.416], [8.91, 0.724, 24.52], [4.581, 4.467, 18.195], [4.385, 0.669, 19.215], [8.979, 9.059, 21.126], [8.294, 8.623, 17.429], [0.929, 0.802, 16.207], [1.607, 0.019, 12.432], [2.05, 3.976, 17.528], [2.296, 0.985, 17.252], [3.096, 9.691, 12.048], [7.738, 7.63, 21.056], [7.457, 7.96, 11.554], [8.61, 2.607, 18.546], [3.404, 9.136, 15.285], [3.775, 6.634, 12.236], [9.411, 8.158, 18.773], [5.912, 5.582, 16.07], [5.223, 4.095, 16.562], [8.945, 6.293, 20.82], [8.181, 2.873, 16.905], [9.31, 5.859, 16.127], [4.483, 3.423, 15.086], [10.001, 4.267, 20.021], [6.018, 10.275, 13.585], [6.363, 2.796, 17.146], [5.82, 1.36, 14.234], [3.132, 2.545, 17.301], [6.694, 9.24, 17.672], [2.718, 5.713, 13.27], [0.596, 3.034, 17.7], [10.069, 0.051, 14.188], [8.11, 7.195, 16.341], [6.712, 4.326, 19.495], [9.734, 0.33, 19.581], [7.032, 10.453, 12.161], [10.415, 9.22, 19.988], [6.226, 3.728, 13.127]]}, "structure_after_r2SCAN": {"cell_angstrom": [10.5, 10.5, 30.0], "elements": "Si O O O O O O O O O Si O Si O O Si Si Si O O O O Si O O O O O Si O O Si O O O Si Si O O O O O O O O Si O Si O O Si Si Si O Si Si Si Si O O Si O O Si O O O Si O O Si O O O Hf Hf Hf O O Hf Hf O O O O Hf O O O Hf O O Hf O O O Hf O O Hf Hf Hf O Hf O O O O Hf O Hf O O O Hf Hf O O O O Hf O Hf O Hf O O O O Hf O O O O O O O Hf O O O O Hf Hf O O O Ge O O Ge Ge Ge Ge O O Ge Ge O O Ge O Ge Ge O O Ge O O O O O O O O O O O Ge O", "tags": "101111111000101100001001001001001111110001001000101111111000110011000111211211111111222211121212121221211221222221112122212122121222112111211222111111111111111111111111111111111111", "positions_angstrom": [[6.766, 3.878, 11.443], [1.604, 3.578, 8.466], [9.253, 1.454, 9.446], [9.358, 9.427, 16.382], [5.127, 6.682, 13.227], [8.009, 9.691, 9.656], [10.002, 1.465, 12.046], [7.25, 5.387, 11.226], [4.579, 10.005, 10.965], [5.848, 6.997, 8.828], [1.526, 3.075, 6.933], [8.261, 9.441, 5.201], [9.425, 2.301, 10.804], [1.726, 1.472, 6.867], [9.609, 9.46, 11.67], [10.495, 0.01, 12.53], [8.939, 3.014, 5.848], [4.393, 4.19, 6.875], [9.164, 0.213, 7.324], [5.529, 4.785, 5.816], [3.834, 1.651, 9.787], [5.599, 0.946, 6.03], [9.341, 0.075, 5.707], [9.631, 6.541, 11.614], [7.541, 5.536, 7.386], [2.897, 3.779, 6.269], [4.161, 9.733, 13.523], [0.413, 10.182, 5.445], [8.28, 0.438, 8.645], [2.767, 7.944, 11.832], [4.138, 5.215, 8.107], [7.196, 8.347, 5.834], [0.838, 5.651, 9.796], [7.771, 6.334, 13.644], [0.53, 8.067, 9.693], [4.001, 2.862, 10.882], [1.875, 8.602, 8.997], [5.438, 3.55, 10.554], [1.435, 9.415, 7.685], [3.192, 10.084, 5.797], [8.231, 4.339, 5.144], [10.517, 3.44, 10.59], [5.116, 2.912, 7.57], [6.744, 0.899, 8.36], [8.748, 6.741, 9.241], [7.1, 5.345, 5.826], [7.702, 2.66, 6.871], [7.386, 6.855, 8.33], [2.485, 9.882, 9.843], [7.171, 6.848, 5.146], [1.303, 4.112, 9.936], [4.321, 6.484, 9.077], [9.894, 0.178, 15.579], [7.97, 2.896, 11.069], [3.973, 0.068, 9.529], [8.044, 6.528, 12.087], [8.037, 9.4, 11.251], [1.708, 10.411, 6.429], [7.702, 8.119, 7.363], [9.097, 1.572, 5.056], [5.228, 2.69, 13.641], [8.377, 4.185, 15.819], [4.488, 10.1, 8.026], [6.295, 1.896, 7.168], [3.122, 7.568, 8.757], [4.11, 2.396, 12.462], [5.653, 8.899, 5.851], [4.717, 10.113, 6.417], [10.487, 3.394, 6.358], [2.671, 3.774, 10.746], [10.155, 6.736, 10.085], [4.239, 6.017, 10.604], [5.095, 5.893, 24.474], [1.639, 5.892, 20.82], [2.913, 4.164, 20.38], [6.533, 9.396, 22.947], [10.708, 2.193, 19.127], [-0.177, 5.854, 14.486], [4.587, 7.659, 18.798], [5.834, 2.332, 19.094], [3.149, 7.584, 20.322], [3.53, 10.26, 16.335], [8.881, 1.446, 15.692], [6.682, 6.195, 20.857], [2.653, 5.895, 24.422], [1.283, 2.396, 22.942], [10.345, 9.395, 24.473], [5.419, 0.646, 22.656], [4.193, 5.709, 20.305], [6.27, 7.046, 14.862], [6.794, 9.203, 20.758], [10.668, 7.646, 22.659], [5.692, 9.441, 18.955], [5.42, 7.644, 22.66], [6.71, 8.952, 14.4], [10.669, 4.146, 22.658], [8.326, 0.489, 20.422], [2.653, 2.396, 24.415], [4.547, 7.754, 15.678], [9.199, 4.144, 24.05], [6.536, 2.395, 22.952], [8.429, 3.988, 20.407], [10.345, 5.895, 24.473], [5.747, 5.927, 18.935], [1.528, 7.827, 19.119], [5.419, 4.144, 22.659], [2.694, 0.643, 22.46], [2.059, 4.65, 18.601], [1.284, 5.896, 22.947], [2.653, 9.399, 24.42], [3.947, 4.143, 24.048], [7.904, 2.398, 24.429], [7.947, 4.141, 22.466], [1.916, 0.859, 18.59], [0.276, 6.055, 19.107], [1.705, 6.259, 14.549], [7.946, 0.651, 22.466], [1.632, 2.386, 20.702], [7.946, 7.645, 22.466], [5.094, 9.394, 24.471], [3.947, 0.644, 24.045], [4.178, 2.556, 20.365], [6.533, 5.894, 22.949], [7.314, 7.428, 18.847], [3.948, 7.644, 24.049], [7.904, 9.399, 24.42], [7.002, 0.606, 18.991], [2.697, 4.147, 22.461], [1.421, 9.666, 20.776], [9.198, 7.645, 24.049], [10.347, 2.394, 24.47], [10.668, 0.645, 22.655], [10.413, 5.66, 17.191], [6.883, 2.366, 20.831], [5.094, 2.393, 24.474], [4.016, 9.399, 20.54], [2.402, 5.064, 15.894], [3.086, 0.696, 20.297], [7.904, 5.896, 24.422], [9.404, 2.164, 20.778], [2.012, 8.221, 14.738], [2.696, 7.645, 22.465], [1.284, 9.395, 22.946], [9.199, 0.645, 24.05], [4.648, 4.066, 18.088], [4.557, 0.651, 18.796], [9.234, 8.97, 20.676], [8.31, 8.376, 17.338], [0.931, 0.506, 15.967], [1.632, -0.068, 12.385], [1.945, 3.858, 17.018], [2.335, 0.917, 16.868], [3.125, 9.616, 11.977], [7.979, 7.538, 20.581], [7.435, 7.942, 11.539], [8.712, 2.52, 18.405], [3.509, 8.982, 15.159], [3.776, 6.532, 12.188], [9.764, 7.98, 18.404], [5.93, 5.653, 16.536], [5.381, 3.989, 16.475], [9.181, 6.161, 20.41], [8.304, 2.695, 16.733], [9.294, 5.666, 15.865], [4.728, 3.579, 14.904], [10.267, 4.161, 19.608], [6.066, 10.208, 13.471], [6.483, 2.618, 16.918], [5.802, 1.27, 14.174], [3.046, 2.496, 16.646], [6.749, 9.166, 17.245], [2.563, 5.555, 12.959], [0.512, 2.898, 17.216], [10.015, -0.207, 14.025], [8.157, 7.009, 16.161], [6.94, 4.276, 19.101], [9.966, 0.215, 19.087], [7.09, 10.471, 12.066], [10.683, 9.119, 19.55], [6.394, 3.587, 12.984]]}, "run_times": ["melt and quench of 2 cells with the learned potential PET-MAD, 64 runs (180 atoms): 3,212 to 9,440 s each on 4 vCPUs (AMD EPYC, Intel Xeon).", "r²SCAN relaxation, 128 runs (180 atoms): 86 to 940 s each on 16 vCPUs (AMD EPYC, Intel Xeon).", "HSE06 single point, 4 runs (180 atoms): 495 to 1,134 s each on 16 vCPUs (AMD EPYC)."]}